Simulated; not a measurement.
{"series": "added HF (1/3 for each (1×1) cell), on H-ended (110) faces of the class: group IV", "what_changes": "the material, and with it the slab's cell and thickness", "about": "These values are gathered from the members' own records, and the series may have further members that aren't given here. A pair of members is compared in the methods that have both. The methods disagree on it if two put it in opposite orders, each by more than any stated margin, and it's otherwise too close to tell if one is within that margin. Signs are counted likewise. A percentage is null where the mean size is within the margin. Agreement between methods doesn't show that they're right.", "quantities": [{"quantity": "the mean energy of HF(g) → HF(surface, split or whole), in eV", "methods_and_checks": ["r²SCAN+rVV10, on the lowest structures that a search on learned potentials and DFT's relaxations found. A mean or a change counts from the starting surface. RPBE, rev-vdW-DF2 and HSE06 are single points on the r²SCAN+rVV10 structures and lattice, and of those only rev-vdW-DF2 has dispersion. The cell keeps the untreated lattice, so a modified layer can be strained. Energies have no zero-point, thermal or spin–orbit terms, and none is a barrier. Against measurements, r²SCAN+rVV10 overbound atoms on metals by a mean 12% of their bonds (28% for halogens), where RPBE erred by 5%, and its shifts of levels were off by 38%. Both missed our marks. No binding energy was checked on a semiconductor."], "members": [{"member": "Ge(110), with one H on each top Ge atom, at 1.5 per nm²", "note": "Back bonds broken in the cell: 1. Added atoms that lie beneath a neighbour, other than H on N, O or a halogen: 0. Atoms other than H, N, O, S and halogens that lie over 1.2 Å from the starting places that they best match: 1 Ge (up to 1.4 Å). Still whole: 1 of the 2 HF. A whole HF that only dispersion holds didn't count, and might be lower.", "r²SCAN+rVV10": -0.17, "RPBE": 0.03, "rev-vdW-DF2": -0.15, "HSE06": -0.02}, {"member": "Si(110), with one H on each top Si atom, at 1.6 per nm²", "note": "Back bonds broken in the cell: 3. Added atoms that lie beneath a neighbour: 0. Atoms other than H, N, O, S and halogens that lie over 1.2 Å from the starting places that they best match: 1 Si (up to 4.8 Å; 1 lifted by over 1.5 Å, and at most 2.1). Still whole: 0 of the 2 HF. New bonds among the surface's own atoms: 1 Si–Si.", "r²SCAN+rVV10": -1.09, "RPBE": -0.7, "rev-vdW-DF2": -0.98, "HSE06": -0.87}], "agreement": {"margin": 0.03, "all methods": {"on_each_member's_sign": {"agree": 1, "disagree": 0, "too_close_to_tell": 1}, "on_each_pair's_order": {"agree": 1, "disagree": 0}}, "RPBE against r²SCAN+rVV10": {"on_each_member's_sign": {"agree": 1, "disagree": 0, "too_close_to_tell": 1}, "on_each_pair's_order": {"agree": 1, "disagree": 0}, "mean_difference": 0.295, "mean_absolute_difference_as_percent_of_the_mean_size": 46.8, "mean_absolute_difference_in_changes_between_members_as_percent_of_their_mean_size": 20.7}, "rev-vdW-DF2 against r²SCAN+rVV10": {"on_each_member's_sign": {"agree": 2, "disagree": 0}, "on_each_pair's_order": {"agree": 1, "disagree": 0}, "mean_difference": 0.065, "mean_absolute_difference_as_percent_of_the_mean_size": 10.3, "mean_absolute_difference_in_changes_between_members_as_percent_of_their_mean_size": 9.8}, "HSE06 against r²SCAN+rVV10": {"on_each_member's_sign": {"agree": 1, "disagree": 0, "too_close_to_tell": 1}, "on_each_pair's_order": {"agree": 1, "disagree": 0}, "mean_difference": 0.185, "mean_absolute_difference_as_percent_of_the_mean_size": 29.4, "mean_absolute_difference_in_changes_between_members_as_percent_of_their_mean_size": 7.6}}}, {"quantity": "the rise of the vacuum level over the slab's inside, in eV", "methods_and_checks": ["r²SCAN+rVV10, on the lowest structures that a search on learned potentials and DFT's relaxations found. A mean or a change counts from the starting surface. RPBE, rev-vdW-DF2 and HSE06 are single points on the r²SCAN+rVV10 structures and lattice, and of those only rev-vdW-DF2 has dispersion. The cell keeps the untreated lattice, so a modified layer can be strained. Energies have no zero-point, thermal or spin–orbit terms, and none is a barrier. Against measurements, r²SCAN+rVV10 overbound atoms on metals by a mean 12% of their bonds (28% for halogens), where RPBE erred by 5%, and its shifts of levels were off by 38%. Both missed our marks. No binding energy was checked on a semiconductor. A rebuilt layer's shift of levels depends on the structure that its search ended in, which all the methods share. In 76 such layers a second search moved it by a mean 22% (0.24 eV) in r²SCAN+rVV10, and by up to 2 eV, with a change of sign. It moved 78 plain overlayers' shifts by a mean 4%, and seven of those by 0.05 to 0.5 eV."], "members": [{"member": "Ge(110), with one H on each top Ge atom, at 1.5 per nm²", "r²SCAN+rVV10": 0.63, "RPBE": 0.61, "rev-vdW-DF2": 0.62, "HSE06": 0.65}, {"member": "Si(110), with one H on each top Si atom, at 1.6 per nm²", "r²SCAN+rVV10": 0.37, "RPBE": 0.35, "rev-vdW-DF2": 0.36, "HSE06": 0.39}], "agreement": {"margin": 0.03, "all methods": {"on_each_member's_sign": {"agree": 2, "disagree": 0}, "on_each_pair's_order": {"agree": 1, "disagree": 0}}, "RPBE against r²SCAN+rVV10": {"on_each_member's_sign": {"agree": 2, "disagree": 0}, "on_each_pair's_order": {"agree": 1, "disagree": 0}, "mean_difference": -0.02, "mean_absolute_difference_as_percent_of_the_mean_size": 4.0, "mean_absolute_difference_in_changes_between_members_as_percent_of_their_mean_size": 0.0}, "rev-vdW-DF2 against r²SCAN+rVV10": {"on_each_member's_sign": {"agree": 2, "disagree": 0}, "on_each_pair's_order": {"agree": 1, "disagree": 0}, "mean_difference": -0.01, "mean_absolute_difference_as_percent_of_the_mean_size": 2.0, "mean_absolute_difference_in_changes_between_members_as_percent_of_their_mean_size": 0.0}, "HSE06 against r²SCAN+rVV10": {"on_each_member's_sign": {"agree": 2, "disagree": 0}, "on_each_pair's_order": {"agree": 1, "disagree": 0}, "mean_difference": 0.02, "mean_absolute_difference_as_percent_of_the_mean_size": 4.0, "mean_absolute_difference_in_changes_between_members_as_percent_of_their_mean_size": 0.0}}}]}